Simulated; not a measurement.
{"formula": "MoSe2", "space_group": "R3m", "property": "core-level binding energy in X-ray photoemission", "of": {"line": "Mo 3d5/2"}, "method": {"name": "HSE06 without the valence electrons' spin–orbit coupling, with a core electron taken out of one atom in a supercell of 48 atoms, and the valence electrons relaxed (ΔSCF)", "program": "dft", "known_error": "In our tests without moments, this calculation in HSE06 put 15 measured lines of elements past Ti too low by 0.4 to 2.8 eV, so only differences between one element's crystals should be set against measurements."}, "notes": ["The hole leaves the supercell charged. The DFT code adds 0.17 eV for its periodic images, with the electrons' permittivity of 6.9 to 16.1 that it gives in r²SCAN.", "Counted from the valence band's top, an energy tells as much of that top as of the atom's charge, and a spectrum that is counted from the Fermi level would lie higher.", "The energies are the calculation's own, with no measured line to set their scale. In the supercell, the DFT code's search for a lower state of the electrons was off. Satellites, vibrations and surfaces are left out."], "caution": "The crystal's structure or ground state is in some doubt; see the notes after the results.", "values": {"binding_energy_from_the_valence_band_top_eV": 227.03, "counted_from": "the valence band's top"}, "structure": {"cell": {"a": 3.308, "c": 19.602}, "sites": [["Mo", "3a", 0, 0, 0], ["Se", "3a", 0, 0, 0.2489], ["Se", "3a", 0, 0, 0.4178]], "relaxed_in": "r²SCAN+rVV10", "starting_structure": "a calculated one from the Open Quantum Materials Database"}, "ground_state": {"method": "r²SCAN+rVV10", "program": "dft", "energy_above_hull_meV_per_atom": 0, "magnetic_order": "none"}, "notes_on_the_results": {"notes": ["The same calculation in plain r²SCAN gives 228.74 eV. Part of that difference is the core's own, and alike in all of the element's crystals.", "The remaining notes are on the crystal's structure and ground state.", "At its size, the gap in r²SCAN+rVV10 is typically 20 to 40% too narrow, by our tests, and can be under half the real one."]}, "run_times": {"this_property": ["HSE06 single point (3 atoms, 128 k-points): 10 s on 16 vCPUs (AMD EPYC).", "r²SCAN DFPT permittivity and Born charges with their ground state (3 atoms, 578 k-points, further k-points of its own for the field's response): 20 s on 4 vCPUs (AMD EPYC).", "pydefect, image-charge correction: 2 s on 4 vCPUs (AMD EPYC).", "HSE06 ΔSCF core-level binding energy from a ground state and a spin-polarised core-hole run (48 atoms, 2×2×2 k-mesh): 24 min on 32 vCPUs (AMD EPYC).", "r²SCAN+rVV10 single point (3 atoms, 128 k-points): 4 s on 4 vCPUs (AMD EPYC).", "r²SCAN single point (3 atoms, 128 k-points): 3 s on 4 vCPUs (AMD EPYC).", "r²SCAN ΔSCF core-level binding energy from a ground state and a spin-polarised core-hole run (48 atoms, 2×2×2 k-mesh): 70 s on 16 vCPUs (AMD EPYC).", "Together these used 13 vCPU-hours."]}}